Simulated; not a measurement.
{"formula": "LiSbOS", "space_group": "Pca2_1", "property": "refractive index and optical absorption", "method": {"name": "r²SCAN+rVV10 by independent particles, moved to HSE06's gap, without excitons, local fields, phonons or spin–orbit coupling", "program": "dft", "known_error": "In our tests on 54 crystals with direct gaps over 1.2 eV, it missed the refractive index measured below the gap by 3% on average, while Abbe numbers were about a quarter too high, and absorption near the edge was often only half the measured."}, "notes": ["Local fields would lower the index and the absorption most for light polarised perpendicular to its layers. In our tests on four layered semiconductors, that index less the one within the layers was 0.2 to 0.6 too high, so a large birefringence may be half the real one, and a small one many times too small or of the wrong sign. If p, d or f levels of Sb form a band edge, spin–orbit coupling mixes them, which can brighten a weak or forbidden transition, though not one that parity forbids, and can shrink the spread between polarisations.", "The onsets share the error of HSE06's gap. In our tests on 150 semiconductors to which it gave 1 to 4 eV, HSE06 missed the measured gap by 0.3 eV on average, and was up to about 1 eV too narrow in ionic ones.", "Coordinates of k are in the reciprocal axes of the conventional cell.", "The remaining notes are on the crystal's structure and ground state.", "The gap in r²SCAN+rVV10 is typically 20 to 30% too narrow, by our tests."], "structure": {"cell": {"a": 5.817, "b": 9.221, "c": 5.526}, "sites": [["Li", "4a", 0.1295, 0.041, 0], ["Sb", "4a", 0.0023, 0.7041, 0.1203], ["O", "4a", 0.0754, 0.0945, 0.6556], ["S", "4a", 0.073, 0.7163, 0.6642]], "relaxed_in": "r²SCAN+rVV10", "starting_structure": "a calculated one from the Open Quantum Materials Database"}, "values": {"refractive_index_at_long_wavelengths": 2.59, "electronic_permittivity": 6.71, "refractive_index_at_589_nm": 2.95, "refractive_index_at_589_nm_by_polarisation": {"along a": 3.03, "along b": 2.13, "along c": 3.53}, "birefringence_at_long_wavelengths": 0.923, "birefringence_at_589_nm": 1.404, "abbe_number": null, "onset_of_direct_absorption_at_1_per_μm_eV": 2.54, "onset_above_band_gap_eV": 0.45, "onset_of_direct_absorption_at_10_per_μm_eV": 2.7, "direct_absorption_at_589_nm_per_μm": 0, "efficiency_of_an_ideal_solar_cell_0.5_μm_thick_by_direct_absorption_percent": 14.6}, "ground_state": {"method": "r²SCAN+rVV10", "program": "dft", "energy_above_hull_meV_per_atom": 38, "magnetic_order": "none"}, "notes_on_the_results": {"notes": ["Every transition is moved up by 0.46 eV, which makes the least direct gap 2.11 eV, as in HSE06. That is also its band gap, to within 0.02 eV.", "The transition across r²SCAN+rVV10's least direct gap, at a point near k = (0.5, 0.5, 0), is weak: its Kane energy 2|p|²/m is 0.18 eV, as a mean over polarisations (0.41 along a, 0.00 along b and 0.13 along c). Several states lie at each end, and the Kane energy is summed over those at one end. The first transition at that point whose mean Kane energy is 1 eV or more lies 0.90 eV higher.", "Direct absorption that is under 1 per μm, but can still matter in a thick piece, begins at the least direct gap of 2.11 eV.", "Some polarisation reaches 1 per μm at 2.16 eV, and at 3.06 eV all of them do, a spread of 0.90 eV. By axis, it is first reached at 2.16 eV along a, 3.06 eV along b and 2.55 eV along c.", "Up to 9 eV, the mean ε₂, smoothed by 0.1 eV, has peaks of 8.4 at 3.2 eV and 8.5 at 4.5 eV.", "The mean index rises by 0.5071 from 656 to 486 nm, for an Abbe number of 3.9, which doesn't count, since the crystal absorbs at or near those wavelengths.", "Sunlight (AM1.5G) offers 12.7 mA/cm² above the band gap of 2.09 eV, of which a film 500 nm thick on a mirror, with no reflection at its front, absorbs 8.9. With only the radiative loss of a perfect absorber with that gap, a film's efficiency would be 14.6%."]}, "run_times": {"this_property": ["HSE06 single point with band energies (16 atoms, 32 k-points, bands at 2 k-points): 24 s on 16 vCPUs (Intel Xeon).", "r²SCAN+rVV10 single point with independent-particle optics (16 atoms, 75 k-points, 119 bands, k·p interpolation between the k-points): 88 s on 4 vCPUs (Intel Xeon).", "r²SCAN+rVV10 single point with independent-particle optics (16 atoms, 75 k-points, 1 k-point for the optics, 26 empty bands): 51 s on 4 vCPUs (Intel Xeon).", "Together these used 16 vCPU-minutes."]}}